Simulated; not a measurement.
{"formula": "C13H14Cl2N2Pb", "space_group": "P2_1/m", "property": "one free layer's structure and bands, and the energy to peel it off the crystal", "method": {"name": "r²SCAN+rVV10, with HSE06 for the gap that is marked so", "program": "dft", "known_error": "In our tests its exfoliation energies lay within the wide scatter of measurements for three crystals and 35% under the one measurement for a fourth, the gaps of 11 monolayers were on average a fifth narrower than tunnelling spectra give on a substrate (which itself narrows them), and the ionisation energies of three dichalcogenides were within 0.15 eV of the usual values on a substrate, so that with the narrow gaps their affinities came out 0.4 to 0.6 eV too large, while wide-gap BN's ionisation energy was 1.5 eV too small. Those tests were all without HSE06."}, "notes": ["Here k is in the reciprocal vectors of the layer's cell.", "The layer is polar, so its ionisation energies and affinities are for its lower face and then its upper one, by the heights in its structure.", "The layer's other figures leave out spin–orbit coupling.", "The shortest contact between the crystal's layers is H–H.", "The layer was relaxed with about 14 Å of vacuum between its images, keeping its symmetry, and wasn't tested for distortions or unstable vibrations. Its cell is converged to about 0.3% by its stress, with any steps made between relaxations in fixed cells.", "The space group and the ground state are the bulk crystal's, as are the sizes of the errors in the later notes, though their warnings about the method hold for the layer too.", "The remaining notes are on the crystal's structure and ground state.", "Without spin–orbit coupling, the gap in r²SCAN+rVV10 of a halide of Tl or Pb is typically about 10% too narrow."], "caution": "Some of these results are doubtful; see the notes after them.", "values": {"exfoliation_energy_meV_per_Å2": 17.5, "exfoliation_energy_meV_per_atom": 35, "layer_band_gap_eV": 2.8, "layer_gap_is_direct": null, "layer_least_direct_gap_eV": 2.86, "layer_least_direct_gap_at": "a point near k = (0.27, 0.44)", "layer_band_gap_hse06_eV": 3.63, "layer_band_gap_with_spin_orbit_eV": 2.76, "layer_ionisation_energy_eV": [5.31, 5.15], "layer_electron_affinity_eV": [2.51, 2.35], "layer_step_in_vacuum_level_eV": 0.16, "layer_magnetic_order": "none", "layer_thickness_between_outermost_nuclei_Å": 4.35, "layer_strain_when_freed_percent": {"least": -1.3, "greatest": 0.9}, "layer_spacing_in_the_crystal_Å": 5.44, "shortest_contact_between_layers_Å": 2.4}, "structure": {"free_layer": {"layer_group_in_its_standard_setting": "pm11", "cell": {"a": 4.204, "b": 14.997, "gamma": 90.0}, "columns": ["element", "x", "y", "height_Å"], "atoms": [["N", 0.0236, 0.1752, -0.131], ["N", 0.0236, 0.8248, -0.131], ["H", 0.0773, 0.183, -2.173], ["H", 0.0773, 0.817, -2.173], ["H", 0.3938, 0.3232, -2.11], ["H", 0.3938, 0.6768, -2.11], ["H", 0.2451, 0.5, -0.926], ["H", 0.7537, 0.4154, -0.655], ["H", 0.7537, 0.5846, -0.655], ["H", 0.192, 0.5, 0.814], ["H", 0.7031, 0.4161, 1.089], ["H", 0.7031, 0.5839, 1.089], ["H", 0.0042, 0.1756, 1.925], ["H", 0.0042, 0.8244, 1.925], ["H", 0.3187, 0.3153, 2.173], ["H", 0.3187, 0.6847, 2.173], ["Pb", 0.8958, 0.0, -0.197], ["C", 0.1303, 0.2157, -1.232], ["C", 0.1303, 0.7843, -1.232], ["C", 0.3073, 0.2937, -1.188], ["C", 0.3073, 0.7063, -1.188], ["C", 0.3728, 0.5, 0.028], ["C", 0.3812, 0.3317, 0.045], ["C", 0.3812, 0.6683, 0.045], ["C", 0.5747, 0.4154, 0.138], ["C", 0.5747, 0.5846, 0.138], ["C", 0.0901, 0.2115, 1.055], ["C", 0.0901, 0.7885, 1.055], ["C", 0.2658, 0.2893, 1.185], ["C", 0.2658, 0.7107, 1.185], ["Cl", 0.3932, 0.0, -2.163], ["Cl", 0.3962, 0.0, 1.785]], "relaxed_in": "r²SCAN+rVV10"}, "bulk_crystal": {"cell": {"a": 4.168, "b": 15.192, "c": 11.113, "beta": 101.97}, "sites": [["N", "4f", 0.1415, 0.0779, 0.2365], ["H", "2e", 0.0789, 0.25, 0.8318], ["H", "2e", 0.9031, 0.25, 0.672], ["H", "4f", 0.0919, 0.5747, 0.9456], ["H", "4f", 0.1002, 0.5753, 0.4515], ["H", "4f", 0.3861, 0.1702, 0.6299], ["H", "4f", 0.3612, 0.0706, 0.9309], ["H", "4f", 0.3535, 0.0701, 0.4209], ["H", "4f", 0.5637, 0.1695, 0.7892], ["Pb", "2e", 0.2553, 0.25, 0.2272], ["C", "2e", 0.1342, 0.25, 0.7396], ["C", "4f", 0.0521, 0.5387, 0.8595], ["C", "4f", 0.0533, 0.544, 0.3617], ["C", "4f", 0.158, 0.0838, 0.7371], ["C", "4f", 0.2033, 0.0415, 0.8507], ["C", "4f", 0.1953, 0.0362, 0.3448], ["C", "4f", 0.3316, 0.1678, 0.7221], ["Cl", "2e", 0.6672, 0.25, 0.0407], ["Cl", "2e", 0.8634, 0.25, 0.4124]], "relaxed_in": "r²SCAN+rVV10", "starting_structure": "a measured one from the Crystallography Open Database"}}, "ground_state": {"method": "r²SCAN+rVV10", "program": "dft", "energy_above_hull_meV_per_atom": 153, "magnetic_order": "none"}, "notes_on_the_results": {"notes": ["The layer's gap comes out indirect, with its valence top at a point near k = (0.27, 0.47) and its conduction bottom at Γ, but by under 0.1 eV, too little for the method to settle.", "In HSE06, by the DFT code, at the same positions and without spin–orbit coupling or a dipole correction, the layer's gap is 3.63 eV, direct or nearly so. The crystal's gap in HSE06 is 4.05 eV.", "In the DFT code's r²SCAN+rVV10, with no dipole correction, the layer's gap is 2.76 eV with spin–orbit coupling and 2.80 eV without.", "The remaining notes are on the crystal's structure and ground state.", "The crystal's relaxation moved far from the starting structure."]}, "run_times": {"this_property": ["r²SCAN+rVV10 single point, 21 runs: from 13 s (32 atoms, 12 k-points, cell with vacuum) to 51 s (64 atoms, 36 k-points) on 16 vCPUs, summing to 6.7 min.", "r²SCAN+rVV10 single point (32 atoms, 6 k-points, cell with vacuum): 27 s on 4 vCPUs (AMD EPYC).", "r²SCAN+rVV10 relaxation in a fixed cell, 8 runs: from 23 s (32 atoms, 12 k-points, cell with vacuum, 6 steps) to 57 s (64 atoms, 36 k-points, 10 steps) on 16 vCPUs (AMD EPYC), summing to 5.3 min.", "r²SCAN+rVV10 single point with band energies, 6 runs (32 atoms, cell with vacuum): from 25 s (8 k-points, bands at 51 k-points) to 37 s (12 k-points, bands at 51 k-points) on 16 vCPUs (AMD EPYC), summing to 3.2 min.", "HSE06 single point with band energies, 2 runs: 26 s (64 atoms, 10 k-points, bands at 2 k-points) and 31 s (32 atoms, 4 k-points, bands at 3 k-points, cell with vacuum) on 32 vCPUs (AMD EPYC).", "r²SCAN+rVV10+SOC single point with band energies (32 atoms, 6 k-points, bands at 16 k-points, cell with vacuum): 54 s on 16 vCPUs (AMD EPYC).", "Together these used 4.8 vCPU-hours."]}}